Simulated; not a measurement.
{"formula": "Sc2ZrZn", "space_group": "P4/mmm", "property": "altermagnetism and spin splitting", "method": {"name": "r²SCAN", "program": "dft", "known_error": "Its classing of a given order agreed with a second analysis for all 137 antiferromagnets in our tests, so it is as sure as the calculated order and structure."}, "notes": ["In the calculated order, spins are opposed in all of the Zr–Zr pairs at 3.24 Å and in none at 4.58 Å. The real crystal's pattern can be another."], "caution": "The crystal's structure or ground state is in some doubt; see the notes after the results.", "values": {"is_altermagnet": false, "largest_spin_moment_within_a_sphere_μB": 0.29}, "structure": {"cell": {"a": 3.238, "c": 8.086}, "sites": [["Sc", "2g", 0, 0, 0.2792], ["Zr", "1c", 0.5, 0.5, 0], ["Zn", "1d", 0.5, 0.5, 0.5]], "relaxed_in": "r²SCAN", "starting_structure": "a calculated one from the Alexandria database"}, "ground_state": {"method": "r²SCAN", "program": "dft", "energy_above_hull_meV_per_atom": 33, "magnetic_order": "antiferromagnetic", "kind_of_order_is_decided_in_this_method": false}, "notes_on_the_results": {"notes": ["It isn't an altermagnet, since a translation takes one spin's atoms to the other's, which makes the two spins' bands the same at every k-point. None of the orders that were searched is one.", "The remaining notes are on the crystal's structure and ground state.", "The magnetic order is undecided, since the lowest states are too close to rank with confidence. Only some starts reach its moments, and DFT often gives such a metal moments that the real one lacks, so this one's may not be real."]}}